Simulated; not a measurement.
{"formula": "RbTlNpF6", "space_group": "P-31c", "property": "orbital make-up of the electronic states", "method": {"name": "r²SCAN+U (U = 1 eV on Np), with Löwdin's projections of the states", "program": "dft", "known_error": "We haven't tested it with a U on an f shell, and without a U another choice of orbitals often changes a share by 10 to 60% of itself, and typically moves a centre by 0.1 eV, or by 0.3 for an early metal's d and 0.7 for a metal's p."}, "notes": ["The DFT code projects the states on free atoms' orbitals, made orthogonal by Löwdin's method, and our own script averages over energy, so counts and shares are approximate.", "A shell's centre is the mean energy of the middle 80% of its filled states, over all its element's atoms, and its marks are the means around their 10% and 90% points. Its count includes its share of the bonds, so a formally empty shell has one too.", "What a shell has below the lowest energy that is counted, as in the 2s bands of N, O and F, is left out, so its count can be short.", "Energies are from the valence-band top, and states are counted down to −12 eV, or −17 for Rb 4p and Tl 6s. A shell may have gaps between its marks, so its centre is a mean and needn't be a level. Weight in a distant band can pull a mark far out, and the centre too.", "The U lowers the filled states of the shell that it acts on and raises the empty ones, so these figures depend on its size.", "In reality the 5f states of Np are much changed by spin–orbit coupling and by correlation, which are left out, so their figures are only a rough guide.", "The shares of the highest filled and the lowest empty state are means over any states that are degenerate with them. Those within 0.3 eV can differ, since a flatter band nearby can outweigh that state.", "The rest of the states lies in shells that aren't named, such as most elements' outer s, or in no orbital, as between the atoms. Most metals' empty p shells aren't projected on, so their neighbours' counts and shares take in part of that weight.", "The d shell of Np is wide enough to take in part of the neighbours' states, so its weight in the filled states can be too high.", "These states are calculated without spin–orbit coupling, which would split Rb 4p and Tl 6p.", "The remaining notes are on the crystal's structure and ground state.", "The ground state's moments on neptunium are the spins alone, without the orbital moments that spin–orbit coupling brings. The real moments on neptunium, and their order, may be quite different, or they may vanish.", "With spin–orbit coupling a gap in r²SCAN+U is usually too narrow, so it needn't be nearer the real one than the gap without.", "r²SCAN+U can choose the wrong magnetic order, or give one to a crystal that really has none."], "caution": "The crystal's structure or ground state is in some doubt; see the notes after the results.", "structure": {"cell": {"a": 6.939, "c": 9.08}, "sites": [["Rb", "2c", "1/3", "2/3", 0.25], ["Tl", "2b", 0, 0, 0], ["Np", "2d", "2/3", "1/3", 0.25], ["F", "12i", 0.0711, 0.3995, 0.6218]], "relaxed_in": "r²SCAN+U (U = 1 eV on Np)", "starting_structure": "a calculated one from the Alexandria database"}, "values": {"filled_shells": {"Rb 4p": {"electrons_per_atom": 6.0, "centre_eV": -9.3, "lower_mark_eV": -9.3, "upper_mark_eV": -9.3}, "Tl 6s": {"electrons_per_atom": 1.9, "centre_eV": -2.91, "lower_mark_eV": -5.3, "upper_mark_eV": -1.5}, "Tl 6p": {"electrons_per_atom": 0.3, "centre_eV": -4.1, "lower_mark_eV": -5.1, "upper_mark_eV": -2.8}, "Np 6d": {"electrons_per_atom": 1.2, "centre_eV": -4.36, "lower_mark_eV": -5.1, "upper_mark_eV": -3.8}, "Np 5f": {"electrons_per_atom": 3.7, "centre_eV": -0.84, "lower_mark_eV": -3.7, "upper_mark_eV": 0.0}, "F 2p": {"electrons_per_atom": 5.5, "centre_eV": -3.65, "lower_mark_eV": -4.7, "upper_mark_eV": -2.9}}, "shares_within_0.3_eV_of_the_valence_band_top_percent": {"Np 5f": 87, "F 2p": 12, "the rest": 1}, "shares_within_0.3_eV_of_the_conduction_band_bottom_percent": {"Np 5f": 93, "F 2p": 5, "Tl 6p": 1, "the rest": 1}, "shares_of_the_highest_filled_state_percent": {"Np 5f": 83, "F 2p": 14, "Tl 6s": 1, "the rest": 2}, "shares_of_the_lowest_empty_state_percent": {"Np 5f": 97, "F 2p": 2, "Tl 6p": 1, "the rest": 1}, "other_spins_edge_below_the_valence_band_top_eV": 1.35, "other_spins_edge_above_the_conduction_band_bottom_eV": 0.24, "top_and_bottom_have_opposite_spins": false}, "ground_state": {"method": "r²SCAN+U", "program": "dft", "energy_above_hull_meV_per_atom": 64, "magnetic_order": "ferromagnetic", "kind_of_order_is_decided_in_this_method": false}, "notes_on_the_results": {"notes": ["The highest energy at which Rb 4p holds most of the states is −9.28 eV, and the next band begins 3.80 eV above that.", "The remaining notes are on the crystal's structure and ground state.", "The magnetic order is undecided, since the lowest states are too close to rank with confidence.", "The electrons with a U may settle in several states, and this is the lowest that a search found in this cell."]}, "run_times": {"this_property": ["r²SCAN+U single point with density of states (18 atoms, 48 k-points, 486-point k-mesh for the density of states, spin-polarised): 53 s on 16 vCPUs (Intel Xeon)."]}}